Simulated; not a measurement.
{"formula": "EuScGe2O7", "space_group": "C2", "property": "band gap", "method": {"name": "HSE06, without phonons or spin–orbit coupling", "program": "dft", "known_error": "We have no test on trivalent europium, whose empty 4f level may set the gap, and in our tests on three chalcogenides of divalent europium, whose gaps start from 4f levels, HSE06 was 1 to 1.5 eV narrower than the measured gap."}, "notes": ["The least direct gap is taken within one spin.", "HSE06's band edges were sought on its k-mesh, at points where the ground state's bands lie at or near their edges, and where its own levels pointed to a narrower gap. So a place that symmetry doesn't fix is usually taken from those bands, and is only rough.", "HSE06 with spin–orbit coupling isn't set up here for magnets.", "Spin–orbit coupling, which is left out, splits a partly filled f shell, and may change this gap markedly.", "Coordinates of k are in the reciprocal axes of the conventional cell.", "The remaining notes are on the crystal's structure and ground state.", "r²SCAN puts Eu's filled 4f levels too high, which narrows the gap of a compound of divalent Eu or closes it, and its volume can be 5% too small. It also binds trivalent Eu too weakly, by about 0.6 eV for each Eu atom beyond its usual error, in our test against measurement.", "r²SCAN can choose the wrong magnetic order, or give one to a crystal that really has none."], "caution": "The crystal's structure or ground state is in some doubt; see the notes after the results.", "values": {"band_gap_eV": 3.46, "gap_type": "indirect", "valence_top_at": "Γ", "conduction_bottom_at": "zone-boundary point k = (0, 1, 0)", "least_direct_gap_eV": 3.54, "least_direct_gap_at": "near k = (0, 0.67, 0)", "band_gap_with_spin_orbit_eV": null}, "structure": {"cell": {"a": 6.917, "b": 8.91, "c": 4.858, "beta": 101.21}, "sites": [["Eu", "2a", 0, 0, 0], ["Sc", "2a", 0, 0.6069, 0], ["Ge", "4c", 0.2245, 0.2898, 0.4151], ["O", "2b", 0, 0.2263, 0.5], ["O", "4c", 0.1066, 0.7961, 0.2686], ["O", "4c", 0.2069, 0.456, 0.2216], ["O", "4c", 0.2342, 0.6377, 0.7939]], "relaxed_in": "r²SCAN", "starting_structure": "a calculated one from the Alexandria database"}, "ground_state": {"method": "r²SCAN", "program": "dft", "energy_above_hull_meV_per_atom": 13, "band_gap_eV": 0.6, "magnetic_order": "ferromagnetic", "kind_of_order_is_decided_in_this_method": false}, "notes_on_the_results": {"notes": ["Both edges belong to the majority spin.", "The remaining notes are on the crystal's structure and ground state.", "Its Eu has a moment of about 6 μB, which marks it as trivalent, or nearly so. The real trivalent ion has no moment in its ground state, since its orbital moment, which is left out here, cancels its spin. r²SCAN also puts its one empty majority-spin 4f level at or just above the Fermi level, which closes any real gap or makes it far too narrow.", "The magnetic order is undecided, since the lowest states are too close to rank with confidence.", "The gap depends on the order: in r²SCAN and on the same k-points, another state, with opposed spins and no net moment, has a gap that is 0.07 eV wider."]}, "run_times": {"this_property": ["HSE06 single point with band energies (11 atoms, 54 k-points, bands at 5 k-points, spin-polarised): 1.8 min on 16 vCPUs (Intel Xeon)."]}}